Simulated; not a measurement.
{"formula": "C4H12Co2N2O8P2", "space_group": "P-1", "property": "band gap", "method": {"name": "HSE06, without phonons or spin–orbit coupling", "program": "dft", "known_error": "In our tests on 44 magnetic insulators of 3d metals, HSE06 missed the measured gap, mostly an edge of absorption, by 0.7 eV on average, and was usually too wide."}, "notes": ["Excitations within a partly filled d shell can absorb light far below this gap.", "Coordinates of k are in the reciprocal axes of the conventional cell.", "The remaining notes are on the crystal's structure and ground state.", "r²SCAN+U+rVV10 can choose the wrong magnetic order, or give one to a crystal that really has none."], "values": {"band_gap_eV": 5.14, "gap_type": "indirect", "valence_top_at": "zone-boundary point k = (0.5, 0, −0.5)", "conduction_bottom_at": "Γ", "least_direct_gap_eV": 5.24, "least_direct_gap_at": "Γ", "sizes_of_the_largest_moments_within_atomic_spheres_μB": {"Co": 2.52}}, "structure": {"cell": {"a": 5.07, "b": 10.638, "c": 10.676, "alpha": 67.27, "beta": 87.27, "gamma": 80.56}, "sites": [["N", "2i", 0.1521, 0.3774, 0.0907], ["N", "2i", 0.1455, 0.4102, 0.6215], ["H", "2i", -0.0084, 0.3352, 0.1523], ["H", "2i", -0.0099, 0.3752, 0.685], ["H", "2i", 0.087, 0.2899, 0.9507], ["H", "2i", 0.1407, 0.2539, 0.546], ["H", "2i", 0.1412, 0.5918, 0.6597], ["H", "2i", 0.2184, 0.4957, 0.2013], ["H", "2i", 0.2632, 0.432, 0.8866], ["H", "2i", 0.2923, 0.593, 0.5075], ["H", "2i", 0.3094, 0.391, 0.444], ["H", "2i", 0.3282, 0.3129, 0.1298], ["H", "2i", 0.3263, 0.5573, 0.0328], ["H", "2i", 0.3324, 0.3665, 0.6756], ["Co", "2i", 0.2104, 0.9885, 0.3599], ["Co", "2i", 0.2929, 0.9992, 0.8593], ["C", "2i", 0.0969, 0.3917, 0.9499], ["C", "2i", 0.1234, 0.5631, 0.5734], ["C", "2i", 0.1336, 0.3654, 0.5061], ["C", "2i", 0.1657, 0.5129, 0.0979], ["P", "2i", 0.2878, 0.816, 0.1673], ["P", "2i", 0.3307, 0.8291, 0.6763], ["O", "2i", 0.0187, 0.1549, 0.8419], ["O", "2i", 0.1595, 0.946, 0.7165], ["O", "2i", 0.2216, 0.8451, 0.5386], ["O", "2i", 0.3031, 0.6886, 0.7851], ["O", "2i", 0.374, 0.6666, 0.2638], ["O", "2i", 0.3887, 0.9157, 0.2254], ["O", "2i", 0.4114, 0.8452, 0.0265], ["O", "2i", 0.3754, 0.15, 0.3296]], "relaxed_in": "r²SCAN+U+rVV10 (U = 2.3 eV on Co)", "starting_structure": "a measured one from the Crystallography Open Database"}, "ground_state": {"method": "r²SCAN+U+rVV10", "program": "dft", "energy_above_hull_meV_per_atom": 81, "band_gap_eV": 3.95, "magnetic_order": "antiferromagnetic"}, "run_times": {"this_property": ["HSE06 single point with band energies (60 atoms, 12 k-points, bands at 4 k-points, spin-polarised): 2.4 min on 16 vCPUs (AMD EPYC)."]}}